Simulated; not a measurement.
{"formula": "Hf7ZrO16", "space_group": "P1", "property": "electronic permittivity and Born charges", "method": {"name": "HSE06 perturbation theory, with the ions held, on the structure from r²SCAN", "program": "dft", "known_error": "In our tests of HSE06 on 19 crystals without moments, the electronic permittivity was typically 2% from the measured one, and at worst 35% too low."}, "notes": ["Those differ slightly, which adds to the error of any difference between the runs, and can by itself fail a check.", "The indices and the reflectance, at normal incidence, hold well below the gap and above the vibrations, and the polarisability is by Clausius and Mossotti's relation. A single permittivity is a mean over directions, and the single index and the reflectance follow from the mean electronic permittivity. The principal indices are listed lowest first, and the birefringence is their spread.", "Tensors have x along a and y in the plane of a and b, and a Born tensor is that of the atom at its site's listed position, with a row for each direction of the field. An element's sites are numbered in the structure's order.", "The structure's stability wasn't tested in HSE06.", "The values leave out spin–orbit coupling.", "The remaining notes are on the crystal's structure and ground state.", "The gap in r²SCAN is typically 20 to 30% too narrow, by our tests."], "structure": {"cell": {"a": 7.137, "b": 7.146, "c": 7.276, "alpha": 119.25, "beta": 119.16, "gamma": 90.33}, "sites": [["Hf", "1a", 0, 0, 0], ["Hf", "1a", 0.0167, 0.0165, 0.4999], ["Hf", "1a", 0.0326, 0.5323, 0.5653], ["Hf", "1a", 0.0493, 0.5493, 0.065], ["Hf", "1a", 0.4997, 0.4991, 0.0001], ["Hf", "1a", 0.5324, 0.0313, 0.5646], ["Hf", "1a", 0.5497, 0.0486, 0.0646], ["Zr", "1a", 0.5174, 0.5161, 0.5013], ["O", "1a", 0.0004, 0.8604, 0.6645], ["O", "1a", 0.1216, 0.3709, 0.7642], ["O", "1a", 0.1782, 0.928, 0.3012], ["O", "1a", 0.1861, 0.5481, 0.398], ["O", "1a", 0.3207, 0.1787, 0.1639], ["O", "1a", 0.3693, 0.7268, 0.8975], ["O", "1a", 0.389, 0.1384, 0.8005], ["O", "1a", 0.4096, 0.6602, 0.2634], ["O", "1a", 0.5011, 0.359, 0.6654], ["O", "1a", 0.6224, 0.8726, 0.7653], ["O", "1a", 0.6784, 0.4272, 0.2992], ["O", "1a", 0.6877, 0.0481, 0.3991], ["O", "1a", 0.8202, 0.6811, 0.1643], ["O", "1a", 0.8688, 0.2279, 0.8988], ["O", "1a", 0.8918, 0.6402, 0.802], ["O", "1a", 0.9104, 0.1598, 0.2646]], "relaxed_in": "r²SCAN", "starting_structure": "an ordered model of a disordered alloy, made by putting other elements into a structure from the Materials Project or the Crystallography Open Database and relaxing it with the learned potential PET-OMat"}, "values": {"electronic_permittivity": 4.45, "refractive_index": 2.11, "principal_refractive_indices": [2.093, 2.098, 2.14], "birefringence": 0.047, "reflectance_below_the_gap": 0.127, "electronic_polarisability_Å3_per_formula_unit": 34.2, "electronic_permittivity_tensor": [[4.48, 0.09, 0], [0.09, 4.49, 0], [0, 0, 4.38]], "born_charges_e": [{"site": "Hf1", "mean": 5.16, "tensor": [[5.37, 0.25, -0.22], [0.21, 5.0, -0.18], [0.07, 0, 5.1]]}, {"site": "Hf2", "mean": 5.14, "tensor": [[5.0, 0.17, 0.2], [0.24, 5.35, 0.24], [0.03, -0.03, 5.07]]}, {"site": "Hf3", "mean": 5.15, "tensor": [[5.41, 0.25, 0.22], [0.16, 4.99, 0.2], [-0.02, 0.04, 5.06]]}, {"site": "Hf4", "mean": 5.15, "tensor": [[4.98, 0.14, -0.16], [0.23, 5.36, -0.26], [-0.03, -0.01, 5.11]]}, {"site": "Hf5", "mean": 5.16, "tensor": [[5.36, 0.25, -0.27], [0.22, 4.99, -0.26], [0, -0.04, 5.12]]}, {"site": "Hf6", "mean": 5.15, "tensor": [[5.34, 0.25, 0.24], [0.15, 5.08, 0.21], [0, 0.01, 5.05]]}, {"site": "Hf7", "mean": 5.15, "tensor": [[4.99, 0.14, -0.21], [0.19, 5.36, -0.23], [-0.07, 0.03, 5.11]]}, {"site": "Zr", "mean": 5.24, "tensor": [[5.06, 0.18, 0.17], [0.25, 5.5, 0.23], [0, -0.02, 5.16]]}, {"site": "O1", "mean": -2.6, "tensor": [[-2.03, -0.23, 0.72], [-0.19, -3.35, 0.3], [0.81, 0.44, -2.43]]}, {"site": "O2", "mean": -2.54, "tensor": [[-2.3, 0, 0.1], [0.02, -2.68, -0.25], [0.04, -0.27, -2.64]]}, {"site": "O3", "mean": -2.54, "tensor": [[-2.69, 0.03, -0.26], [-0.01, -2.31, 0.09], [-0.27, 0.05, -2.63]]}, {"site": "O4", "mean": -2.62, "tensor": [[-3.38, -0.19, 0.3], [-0.2, -2.03, 0.75], [0.42, 0.85, -2.46]]}, {"site": "O5", "mean": -2.62, "tensor": [[-3.35, -0.19, -0.31], [-0.24, -2.03, -0.75], [-0.45, -0.86, -2.48]]}, {"site": "O6", "mean": -2.6, "tensor": [[-2.03, -0.23, -0.71], [-0.19, -3.33, -0.31], [-0.81, -0.44, -2.45]]}, {"site": "O7", "mean": -2.55, "tensor": [[-2.3, 0, -0.1], [0.03, -2.7, 0.26], [-0.04, 0.28, -2.65]]}, {"site": "O8", "mean": -2.54, "tensor": [[-2.68, 0.03, 0.25], [-0.02, -2.31, -0.1], [0.28, -0.06, -2.64]]}, {"site": "O9", "mean": -2.64, "tensor": [[-2.03, -0.26, 0.75], [-0.22, -3.45, 0.36], [0.85, 0.49, -2.45]]}, {"site": "O10", "mean": -2.57, "tensor": [[-2.31, -0.02, 0.11], [0.03, -2.74, -0.29], [0.06, -0.3, -2.67]]}, {"site": "O11", "mean": -2.56, "tensor": [[-2.72, 0.03, -0.23], [-0.01, -2.3, 0.12], [-0.24, 0.06, -2.65]]}, {"site": "O12", "mean": -2.6, "tensor": [[-3.32, -0.2, 0.3], [-0.24, -2.04, 0.73], [0.43, 0.83, -2.44]]}, {"site": "O13", "mean": -2.61, "tensor": [[-3.35, -0.2, -0.31], [-0.23, -2.03, -0.71], [-0.43, -0.82, -2.44]]}, {"site": "O14", "mean": -2.61, "tensor": [[-2.02, -0.24, -0.72], [-0.19, -3.36, -0.3], [-0.83, -0.45, -2.45]]}, {"site": "O15", "mean": -2.55, "tensor": [[-2.32, 0, -0.11], [0.02, -2.69, 0.25], [-0.07, 0.27, -2.65]]}, {"site": "O16", "mean": -2.54, "tensor": [[-2.69, 0.03, 0.25], [-0.01, -2.3, -0.11], [0.28, -0.06, -2.64]]}]}, "ground_state": {"method": "r²SCAN", "program": "dft", "energy_above_hull_meV_per_atom": 20, "magnetic_order": "none"}, "run_times": {"this_property": ["HSE06 single point (24 atoms, 12 k-points): 29 s on 16 vCPUs (AMD EPYC).", "HSE06 DFPT permittivity and Born charges with their ground state (24 atoms, 12 k-points): 11 min on 16 vCPUs (AMD EPYC).", "HSE06 DFPT permittivity and Born charges with their ground state (24 atoms, 48 k-points): 17 min on 32 vCPUs (AMD EPYC).", "r²SCAN DFPT permittivity and Born charges with their ground state (24 atoms, 12 k-points): 93 s on 16 vCPUs (AMD EPYC).", "r²SCAN DFPT permittivity and Born charges with their ground state (24 atoms, 48 k-points, 48-point k-mesh for the density and further k-points of its own for the field's response): 5 s on one H100 GPU.", "Together these used 13 vCPU-hours and 5 s of an H100."]}}